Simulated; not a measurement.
{"formula": "Ca2CrO4", "space_group": "C2", "property": "Bader charges", "method": {"name": "r²SCAN+U (U = 1 eV on Cr), with Bader's analysis of the density", "program": "our DFT code", "known_error": "In our tests on over 100 crystals, our DFT code's and VASP's mean charges of an element differed by 0.01 e in the median, and by about 0.3 e at most, in perchlorates, where our DFT code's match a calculation with all the electrons."}, "notes": ["Sites are numbered by element in the order of the structure's list, and are given only where an element's atoms differ by 0.05 e or more.", "A Bader charge is not an oxidation state: in a salt it's usually smaller, and in an alloy it also counts how the atoms share the space.", "Our own script averages the atoms' charges, and gives any maximum of the density on a bond between two like atoms of a non-metal or metalloid to those atoms.", "The remaining notes are on the crystal's structure and ground state.", "r²SCAN+U can choose the wrong magnetic order, or give one to a crystal that really has none.", "With a U, an order of the d orbitals can distort a crystal far more than it really does."], "caution": "The crystal's structure or ground state is in some doubt; see the notes after the results.", "values": {"mean_charges_e": {"Ca": 1.59, "Cr": 2.08, "O": -1.31}, "charges_of_unlike_sites_e": {"O1": -1.38, "O2": -1.38, "O3": -1.36, "O4": -1.36, "O5": -1.41, "O6": -1.41, "O7": -1.36, "O8": -1.36, "O9": -1.24, "O10": -1.24, "O11": -1.25, "O12": -1.25, "O13": -1.25, "O14": -1.24, "O15": -1.24, "O16": -1.38, "O17": -1.38, "O18": -1.24, "O19": -1.38, "O20": -1.38}, "mean_basin_volumes_Å3": {"Ca": 11.6, "Cr": 6.5, "O": 13.0}}, "structure": {"cell": {"a": 7.364, "b": 24.084, "c": 7.39, "beta": 90.34}, "sites": [["Ca", "2a", 0, 0, 0], ["Ca", "2a", 0, 0.148, 0], ["Ca", "2a", 0, 0.5003, 0], ["Ca", "2a", 0, 0.6484, 0], ["Ca", "2b", 0, 0, 0.5], ["Ca", "2b", 0, 0.1478, 0.5], ["Ca", "2b", 0, 0.5003, 0.5], ["Ca", "2b", 0, 0.6481, 0.5], ["Ca", "4c", 0.2455, 0.25, 0.2508], ["Ca", "4c", 0.2455, 0.3982, 0.2506], ["Ca", "4c", 0.2476, 0.2501, 0.7494], ["Ca", "4c", 0.2476, 0.3982, 0.7498], ["Cr", "2a", 0, 0.3241, 0], ["Cr", "2a", 0, 0.8241, 0], ["Cr", "2b", 0, 0.3241, 0.5], ["Cr", "2b", 0, 0.8241, 0.5], ["Cr", "4c", 0.25, 0.0741, 0.2498], ["Cr", "4c", 0.2499, 0.5742, 0.2498], ["O", "2a", 0, 0.2432, 0], ["O", "2a", 0, 0.4051, 0], ["O", "2a", 0, 0.7439, 0], ["O", "2a", 0, 0.9044, 0], ["O", "2b", 0, 0.2416, 0.5], ["O", "2b", 0, 0.4066, 0.5], ["O", "2b", 0, 0.7441, 0.5], ["O", "2b", 0, 0.9041, 0.5], ["O", "4c", 0.0045, 0.0744, 0.2047], ["O", "4c", 0.0047, 0.574, 0.705], ["O", "4c", 0.0394, 0.3241, 0.7454], ["O", "4c", 0.0429, 0.8241, 0.2456], ["O", "4c", 0.2054, 0.0738, 0.5047], ["O", "4c", 0.2049, 0.5743, 0.0047], ["O", "4c", 0.2449, 0.3241, 0.0432], ["O", "4c", 0.2486, 0.6548, 0.2501], ["O", "4c", 0.2491, 0.6549, 0.75], ["O", "4c", 0.249, 0.8241, 0.5393], ["O", "4c", 0.2486, 0.9933, 0.249], ["O", "4c", 0.249, 0.9933, 0.7511]], "relaxed_in": "r²SCAN+U (U = 1 eV on Cr)", "starting_structure": "a calculated one from the Open Quantum Materials Database"}, "ground_state": {"method": "r²SCAN+U", "program": "our DFT code", "energy_above_hull_meV_per_atom": 31, "magnetic_order": "ferrimagnetic", "kind_of_order_is_decided_in_this_method": false}, "notes_on_the_results": {"notes": ["The remaining notes are on the crystal's structure and ground state.", "The crystal's structure is within 0.1 Å of space group I4_1/acd.", "The crystal's relaxation began in space group I4_1/acd with 28 atoms in the primitive cell, and didn't keep that symmetry.", "The magnetic order is undecided, since the lowest states are too close to rank with confidence.", "In our tests on oxides of tetravalent or pentavalent Cr, so narrow a gap in r²SCAN with a U was typically a quarter of HSE06's. So it may be several times too narrow, though the only one that we could set against measurement was too wide."]}, "run_times": {"this_property": ["Our DFT code, r²SCAN+U single point with Bader charges (56 atoms, 200 k-points, spin-polarised): 27 min on 32 vCPUs (Intel Xeon)."]}}